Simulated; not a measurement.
{"material": "amorphous B₈₀H₂₀ at 2.102 g/cm³", "family": "covalent amorphous films", "design": {"base": "B", "second": "H", "second_percent": 20, "third": null, "third_percent": 0, "fourth": null, "fourth_percent": 0, "packing": 95}, "nominal_atomic_percent": {"B": 80.0, "H": 20.0}, "method": "One cell of this glass, which learned potentials quenched from the melt and DFT then relaxed. One cell's values scatter about the glass's. Springs hindered gas molecules from forming while it was hot, and where there is Si they also hinder any O from bonding to C or H. The density is an input. So fast a quench leaves far more dangling bonds than a real film has, and the composition may really crystallise or unmix. VASP then calculated the cells in r²SCAN+rVV10 at one k-point, without spin. A cell counts as relaxed if no force is over 0.15 eV/Å. A learned potential proposes how the ions follow a strain or a field, and directions in which it slides are pinned. That can leave one cell's modulus a fifth too high. The moduli are Voigt's averages, an upper bound. Neighbours are counted within 0.4 Å of the sum of their covalent radii but not across four-membered rings, and their means are over the atoms other than hydrogen. The mean bond length averages each kind of bond's median, and leaves out bonds to hydrogen. The formation energy is from the elements' crystals and molecules, whose runs had their own cutoff and k-meshes, with no correction. The electrons' responses are plain r²SCAN's. The spectrum is of independent electrons on a finer mesh, with the empty bands raised by HSE06's shift. The index is at 633 nm, from ε∞ in a finite field, with that spectrum's dispersion. A defect's absorption can pull a cell's index below √ε∞.", "check_against_measurements": {"summary": "Against measurements on deposited films, at their measured densities, this method's mean error, and its root-mean-square error in a change, were: Young's modulus 15% high and 31% (9 cases, and 4 with no value); index 31% high and 76% (10 cases, and 7 with no value); dielectric constant κ 4% low and 23% (13 cases, and 1 with no value). Over amorphous materials of all sorts, they were 1% high and 2% for 50 bond lengths, and 1% high and 13% for 53 coordination numbers. The index did no better than predicting no change. No formation energy or thermal conductivity was compared.", "properties": {"Young's modulus": {"bar": "missed, with an error in a change of 31%, against a bar of 22% and 143% for predicting no change", "least_change_taken_as_resolved": "37%"}, "dielectric constant κ": {"bar": "missed, with an error in a change of 23%, against a bar of 15% and 40% for predicting no change", "least_change_taken_as_resolved": "27%"}, "mean bond length": {"bar": "missed, with an error in a change of 2.7% among films, against a bar of 2% and 22% for predicting no change", "least_change_taken_as_resolved": "4%"}, "mean coordination number": {"bar": "missed, with an error in a change of 13% (15% among films), against a bar of 10% and 69% for predicting no change", "least_change_taken_as_resolved": "17%"}}, "failed": {"refractive index": "an error in a change of 76%, against a bar of 3.5% and 18% for predicting no change"}}, "caution": "Some of these results are doubtful; see the notes after them.", "atoms_in_the_cell": {"B": 93, "H": 23}, "density_g_per_cm3": 2.102, "youngs_modulus_gpa": 273.129, "mean_coordination": 6.204, "mean_bond_length_angstrom": 1.786, "formation_energy_ev_per_atom": 0.065, "pressure_gpa": 2.857, "bulk_modulus_gpa": 158.177, "shear_modulus_gpa": 112.657, "failures": [], "structure_from_the_learned_potential": {"cubic_cell_side_angstrom": 9.331, "positions_angstrom": {"B": [[2.144, 4.559, 2.0], [3.941, 9.209, 1.866], [3.095, 8.561, 0.539], [3.651, 5.358, 2.486], [1.343, 8.552, 0.533], [5.993, 6.985, 1.639], [8.57, 5.476, 5.009], [3.059, 3.902, 3.369], [1.277, 3.947, 3.37], [2.219, 6.265, 1.941], [1.273, 4.199, 0.125], [3.943, 2.479, 3.369], [5.492, 8.477, 4.345], [5.29, 4.514, 6.642], [7.739, 6.975, 5.1], [3.095, 8.559, 6.202], [8.277, 2.384, 2.403], [1.359, 6.849, 3.37], [0.458, 2.481, 3.371], [8.413, 0.67, 1.331], [6.756, 3.475, 0.118], [6.504, 4.491, 8.035], [0.047, 3.138, 8.902], [0.047, 3.136, 7.17], [0.466, 1.532, 1.968], [3.971, 1.624, 1.911], [5.157, 6.435, 6.556], [6.031, 3.903, 1.646], [0.486, 9.154, 1.876], [0.742, 5.429, 2.517], [3.921, 8.347, 3.371], [0.695, 7.255, 8.914], [8.411, 0.67, 5.406], [3.942, 9.207, 4.874], [3.967, 1.621, 4.825], [0.742, 5.427, 4.223], [5.328, 0.757, 1.285], [3.65, 8.865, 8.038], [2.22, 0.304, 8.866], [5.153, 5.428, 5.104], [8.273, 2.38, 4.337], [8.135, 4.126, 8.036], [0.696, 7.254, 7.16], [6.861, 5.412, 2.498], [1.344, 8.551, 6.207], [6.878, 7.161, 0.065], [5.994, 6.986, 5.107], [7.721, 5.871, 8.039], [1.324, 0.703, 3.372], [6.876, 9.159, 3.376], [2.224, 7.087, 0.476], [6.862, 5.41, 4.247], [5.326, 0.759, 5.456], [6.01, 6.106, 8.04], [5.495, 8.477, 2.397], [8.61, 6.431, 0.188], [8.61, 6.424, 6.556], [1.273, 4.196, 6.61], [5.291, 4.514, 0.099], [5.153, 6.44, 0.19], [2.226, 7.085, 6.264], [8.915, 4.623, 0.343], [5.5, 2.394, 4.338], [7.737, 6.977, 1.644], [2.222, 0.304, 7.205], [6.753, 3.476, 6.623], [2.265, 6.51, 8.041], [8.57, 5.476, 1.733], [0.484, 9.152, 4.863], [8.269, 8.423, 4.302], [0.498, 8.305, 3.369], [6.878, 1.72, 3.363], [6.03, 3.901, 5.093], [5.498, 2.4, 2.401], [3.656, 5.36, 4.257], [3.105, 6.819, 3.372], [7.774, 3.88, 5.115], [6.856, 0.768, 1.997], [6.853, 0.796, 4.74], [6.881, 7.157, 6.678], [0.467, 1.531, 4.772], [5.148, 5.425, 1.636], [3.725, 7.23, 8.921], [1.559, 3.317, 8.034], [8.265, 8.425, 2.439], [2.144, 4.559, 4.736], [2.218, 6.265, 4.801], [0.785, 8.888, 8.037], [8.916, 4.617, 6.392], [3.727, 7.228, 7.155], [7.776, 3.881, 1.626], [1.834, 4.962, 8.031], [3.095, 0.752, 3.372]], "H": [[3.354, 2.177, 5.663], [6.929, 8.273, 9.005], [4.276, 4.005, 6.997], [5.435, 0.762, 0.109], [4.277, 4.002, 9.08], [1.246, 2.004, 5.507], [6.73, 2.332, 9.165], [2.173, 3.758, 5.772], [6.933, 8.27, 7.071], [2.179, 3.762, 0.961], [1.248, 2.004, 1.235], [8.972, 2.104, 9.249], [8.247, 0.558, 0.168], [3.355, 2.176, 1.072], [2.596, 2.761, 8.035], [2.252, 1.414, 6.838], [8.245, 0.552, 6.569], [5.429, 0.769, 6.633], [6.73, 2.334, 6.915], [9.11, 0.177, 8.043], [4.661, 0.142, 8.039], [2.246, 1.414, 9.232], [8.973, 2.1, 6.827]]}}, "structure_relaxed_by_dft": {"cubic_cell_side_angstrom": 9.331, "positions_angstrom": {"B": [[2.163, 4.512, 1.99], [3.981, 9.173, 1.849], [3.115, 8.607, 0.506], [3.65, 5.331, 2.488], [1.278, 8.581, 0.498], [6.017, 6.921, 1.62], [8.583, 5.48, 5.016], [3.069, 3.889, 3.369], [1.277, 3.923, 3.368], [2.22, 6.24, 1.931], [1.368, 4.11, 0.178], [3.909, 2.448, 3.366], [5.5, 8.437, 4.274], [5.249, 4.611, 6.648], [7.746, 6.992, 5.086], [3.137, 8.614, 6.226], [8.327, 2.371, 2.469], [1.344, 6.821, 3.381], [0.49, 2.448, 3.348], [8.226, 0.568, 1.612], [6.769, 3.479, 0.126], [6.483, 4.455, 8.031], [0.094, 3.073, 8.947], [0.023, 3.173, 7.187], [0.492, 1.48, 1.973], [3.973, 1.556, 1.916], [5.123, 6.454, 6.529], [6.055, 3.956, 1.673], [0.445, 9.131, 1.852], [0.766, 5.395, 2.514], [3.947, 8.283, 3.392], [0.689, 7.199, 8.914], [8.3, 0.74, 5.209], [3.958, 9.215, 4.867], [3.987, 1.607, 4.869], [0.742, 5.389, 4.233], [5.523, 0.615, 1.592], [3.684, 8.898, 8.043], [2.199, 0.326, 8.874], [5.135, 5.458, 5.09], [8.375, 2.413, 4.348], [8.162, 4.24, 8.133], [0.685, 7.256, 7.144], [6.849, 5.488, 2.503], [1.28, 8.601, 6.226], [6.87, 7.082, 0.032], [6.03, 7.02, 5.092], [7.629, 5.958, 8.007], [1.34, 0.683, 3.387], [6.88, 9.103, 2.843], [2.209, 7.072, 0.482], [6.848, 5.475, 4.248], [5.471, 0.77, 5.234], [5.952, 6.065, 8.013], [5.389, 8.293, 2.413], [8.644, 6.299, 0.142], [8.632, 6.408, 6.555], [1.309, 4.192, 6.613], [5.254, 4.529, 0.093], [5.104, 6.386, 0.204], [2.215, 7.062, 6.27], [8.935, 4.5, 0.435], [5.41, 2.448, 4.347], [7.739, 6.896, 1.626], [2.206, 0.354, 7.183], [6.664, 3.456, 6.59], [2.243, 6.49, 8.062], [8.628, 5.463, 1.722], [0.481, 9.15, 4.845], [8.262, 8.404, 4.254], [0.478, 8.256, 3.389], [6.88, 3.012, 3.054], [6.022, 3.942, 5.054], [5.439, 2.398, 2.467], [3.646, 5.335, 4.274], [3.116, 6.803, 3.386], [7.756, 3.873, 5.131], [6.886, 1.368, 2.595], [6.881, 0.589, 4.306], [6.889, 7.153, 6.692], [0.483, 1.521, 4.803], [5.114, 5.395, 1.645], [3.712, 7.225, 8.945], [1.573, 3.294, 8.036], [8.364, 8.265, 2.418], [2.144, 4.518, 4.765], [2.211, 6.242, 4.826], [0.732, 8.88, 8.043], [8.874, 4.625, 6.413], [3.725, 7.26, 7.135], [7.759, 3.899, 1.664], [1.914, 4.911, 8.063], [3.091, 0.727, 3.38]], "H": [[3.448, 2.16, 5.77], [6.945, 8.202, 9.01], [4.253, 4.072, 7.007], [5.841, 0.624, 0.458], [4.288, 3.926, 9.093], [1.172, 2.012, 5.611], [6.764, 2.324, 9.215], [2.161, 3.658, 5.766], [6.943, 8.268, 7.076], [2.227, 3.606, 1.02], [1.189, 1.928, 1.139], [8.952, 2.043, 9.228], [7.9, 0.581, 0.478], [3.482, 2.08, 0.97], [2.64, 2.768, 7.96], [2.186, 1.468, 6.857], [8.036, 0.703, 6.364], [5.712, 0.74, 6.393], [6.696, 2.323, 6.901], [9.049, 0.175, 8.052], [4.682, 0.216, 8.057], [2.209, 1.474, 9.109], [8.885, 2.16, 6.856]]}}, "notes_on_the_results": {"known_limit": "A later test found that the cells of amorphous B₈₀H₂₀ at 2.102 g/cm³ (a packing of 95) have partly unmixed. On average, B is 96% of the atoms in a cell's richer half and 63% in the other, where a random mix would give about 86% and 74%. The means over the cells may therefore depend on their size, and needn't be a uniform film's. "}, "run_times": ["melt and quenches on learned NEPs in LAMMPS, and an anneal on PET-MAD-S 1.6, 6 runs (114 to 116 atoms): 6,205 to 6,564 s each on 4 vCPUs (AMD EPYC).", "r²SCAN+rVV10 relaxation in VASP, 6 runs (114 to 116 atoms): 349 to 905 s each on 16 vCPUs (AMD EPYC, Intel Xeon).", "r²SCAN response to a field in VASP, 3 runs (114 to 116 atoms): 312 to 834 s each on 16 vCPUs (AMD EPYC, Intel Xeon).", "r²SCAN+rVV10 force constants in VASP, 3 runs (114 to 116 atoms): 403 to 1,521 s each on 16 vCPUs (AMD EPYC, Intel Xeon).", "r²SCAN+rVV10 elastic constants in VASP, 6 runs (114 to 116 atoms): 326 to 847 s each on 16 vCPUs (AMD EPYC, Intel Xeon).", "HSE06 levels in VASP, 4 runs (114 to 116 atoms): 30 to 47 s each on 16 vCPUs (AMD EPYC, Intel Xeon).", "r²SCAN optical spectrum in VASP, 4 runs (114 to 116 atoms): 125 to 150 s each on 16 vCPUs (AMD EPYC, Intel Xeon).", "r²SCAN response to a field in VASP, with no result: 1,708 s on 16 vCPUs (AMD EPYC)."]}